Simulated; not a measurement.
{"material": "amorphous Si₃₀Ge₂₈Se₃₇Te₅", "family": "infrared chalcogenide glasses", "design": {"base": "Se", "second": "Te", "second_percent": 5, "third": "Si", "third_percent": 30, "fourth": "Ge", "fourth_percent": 28}, "nominal_atomic_percent": {"Ge": 28.0, "Se": 37.0, "Si": 30.0, "Te": 5.0}, "method": "One cell of this glass, which learned potentials quenched from the melt and DFT then relaxed. One cell's values scatter about the glass's. The melts were cooled under a load, which was chosen to bring six trial glasses near their measured densities. So fast a quench leaves more disorder than a real glass has, and the composition may really crystallise or unmix. VASP then calculated the cells in r²SCAN+rVV10 at one k-point, without spin. A cell counts as relaxed if no force is over 0.15 eV/Å. A learned potential proposes how the ions follow a strain or a field, and directions in which it slides are pinned. That can leave one cell's modulus a fifth too high. The moduli are Voigt's averages, an upper bound. Neighbours are counted within 0.4 Å of the sum of their covalent radii but not across four-membered rings, and their means are over the atoms. The mean bond length averages each kind of bond's median. The formation energy is from the elements' crystals and molecules, whose runs had their own cutoff and k-meshes, with no correction. The electrons' responses are plain r²SCAN's. The spectrum is of independent electrons on a finer mesh, with the empty bands raised by HSE06's shift. Tauc's line is fitted where α is 100,000 to 400,000 per cm. The index is at 1550 nm, from that spectrum alone. The index leaves out the defects' absorption, below the Tauc gap or under 0.25 eV in r²SCAN. A nearly gapless cell's index can be a fifth from the others'.", "check_against_measurements": {"summary": "Against measurements on chalcogenide films and glasses, this method's mean error, and its root-mean-square error in a change, were: density 3% low and 4% (32 cases, and 1 with no value); Young's modulus 14% low and 20% (32 cases); index 7% high and 11% (18 cases); dielectric constant κ 4% high and 24% (8 cases, and 2 with no value); Tauc gap 22% low and 29% (27 cases). Over amorphous materials of all sorts, they were 1% high and 2% for 50 bond lengths, and 1% high and 13% for 53 coordination numbers. Between like materials the Tauc gap did no better than predicting no change. There were too few cases to judge dielectric constant κ. No formation energy or thermal conductivity was compared.", "properties": {"density": {"bar": "met", "least_change_taken_as_resolved": "10%"}, "Young's modulus": {"bar": "missed, with an error in a change of 20%, against a bar of 13% and 44% for predicting no change", "least_change_taken_as_resolved": "22%"}, "refractive index": {"bar": "missed, with an error in a change of 11%, against a bar of 3.5% and 22% for predicting no change", "least_change_taken_as_resolved": "13%"}, "mean bond length": {"bar": "missed, with an error in a change of 2.7% among films, against a bar of 2% and 22% for predicting no change", "least_change_taken_as_resolved": "4%"}, "mean coordination number": {"bar": "missed, with an error in a change of 13% (15% among films), against a bar of 10% and 69% for predicting no change", "least_change_taken_as_resolved": "17%"}}, "failed": {"Tauc gap, between like materials": "an error in a change of 29%, against a bar of 9% and 24% for predicting no change"}}, "atoms_in_the_cell": {"Ge": 28, "Se": 37, "Si": 30, "Te": 5}, "density_g_per_cm3": 4.078, "youngs_modulus_gpa": 39.679, "mean_coordination": 3.16, "mean_bond_length_angstrom": 2.406, "formation_energy_ev_per_atom": -0.088, "bulk_modulus_gpa": 27.047, "shear_modulus_gpa": 15.802, "failures": [], "structure_from_the_learned_potential": {"cubic_cell_side_angstrom": 13.847, "positions_angstrom": {"Ge": [[3.096, 5.045, 4.773], [2.939, 8.93, 3.08], [11.373, 12.375, 4.42], [6.952, 3.237, 9.298], [2.789, 8.969, 12.972], [13.628, 11.546, 3.697], [13.066, 3.191, 12.046], [1.819, 6.008, 10.463], [3.743, 0.296, 5.43], [2.197, 0.629, 7.29], [10.619, 1.412, 0.981], [13.062, 0.673, 11.925], [6.823, 6.673, 12.629], [1.615, 13.59, 12.481], [0.703, 9.681, 2.397], [12.364, 12.644, 7.897], [2.184, 7.416, 4.856], [9.922, 0.043, 3.004], [8.377, 2.875, 0.103], [0.912, 12.396, 7.529], [3.253, 2.461, 10.959], [5.845, 1.129, 8.516], [9.099, 2.482, 10.85], [9.583, 12.541, 8.203], [13.511, 7.808, 5.032], [7.233, 4.518, 5.444], [3.105, 7.89, 7.099], [1.128, 3.655, 10.498]], "Se": [[13.478, 7.55, 2.333], [3.678, 7.873, 1.151], [11.121, 4.279, 10.86], [6.615, 1.253, 0.674], [7.286, 13.346, 9.668], [7.083, 7.841, 0.857], [9.425, 1.562, 4.808], [5.01, 7.74, 11.44], [2.35, 3.233, 3.387], [0.654, 9.435, 9.651], [11.328, 13.55, 13.244], [8.124, 11.27, 13.26], [8.844, 8.202, 11.616], [12.244, 0.172, 5.872], [3.076, 1.487, 13.128], [6.456, 9.557, 3.807], [7.95, 12.596, 2.566], [10.474, 9.258, 1.314], [0.68, 2.367, 6.7], [8.992, 6.123, 4.895], [0.593, 13.404, 2.446], [10.36, 3.983, 7.286], [5.924, 9.78, 8.417], [3.432, 4.244, 7.034], [5.49, 5.667, 4.046], [4.787, 11.665, 11.716], [8.087, 6.749, 8.488], [8.237, 4.436, 2.024], [11.003, 5.492, 0.757], [1.372, 11.094, 5.524], [10.31, 1.07, 9.14], [4.859, 4.897, 0.392], [10.213, 10.969, 10.01], [11.263, 7.764, 7.695], [0.703, 10.457, 0.158], [6.584, 12.303, 6.159], [13.375, 5.457, 5.687]], "Si": [[1.197, 7.421, 8.615], [3.571, 1.242, 3.191], [5.987, 0.744, 6.132], [13.052, 6.307, 7.786], [11.847, 7.578, 0.633], [3.84, 10.196, 7.515], [1.81, 12.392, 0.78], [5.788, 2.001, 2.706], [3.563, 0.707, 9.322], [4.538, 6.07, 7.93], [4.2, 5.912, 10.264], [7.216, 2.113, 4.623], [8.319, 10.49, 11.114], [12.565, 0.63, 9.527], [12.089, 4.321, 8.719], [5.998, 4.249, 2.252], [6.514, 4.192, 12.795], [12.927, 4.231, 0.345], [9.75, 6.17, 7.054], [5.225, 3.881, 10.869], [4.036, 11.738, 5.623], [4.443, 10.694, 3.564], [1.226, 7.028, 12.543], [6.336, 11.272, 10.083], [2.985, 12.592, 10.584], [8.668, 9.121, 13.755], [2.192, 11.036, 8.982], [6.663, 5.113, 7.74], [13.663, 2.607, 8.78], [7.795, 11.313, 4.405]], "Te": [[1.378, 5.177, 0.45], [12.722, 7.975, 12.183], [9.926, 10.397, 5.37], [12.735, 2.536, 2.141], [4.309, 12.269, 1.539]]}}, "structure_relaxed_by_dft": {"cubic_cell_side_angstrom": 13.787, "positions_angstrom": {"Ge": [[3.057, 5.042, 4.782], [2.884, 8.9, 3.132], [11.263, 12.288, 4.42], [6.889, 3.232, 9.242], [2.826, 8.928, 12.977], [13.456, 11.415, 3.69], [13.032, 3.14, 12.061], [1.778, 6.0, 10.423], [3.656, 0.346, 5.279], [2.171, 0.604, 7.193], [10.556, 1.432, 0.967], [13.044, 0.632, 11.912], [6.806, 6.754, 12.495], [1.669, 13.518, 12.462], [0.664, 9.616, 2.38], [12.351, 12.675, 7.862], [2.085, 7.373, 4.874], [9.897, 0.029, 2.982], [8.382, 3.019, 0.015], [0.915, 12.295, 7.447], [3.236, 2.461, 10.923], [5.77, 1.138, 8.478], [9.072, 2.479, 10.823], [9.723, 12.389, 8.034], [13.332, 7.756, 4.938], [7.18, 4.537, 5.415], [3.055, 7.897, 7.067], [1.111, 3.651, 10.497]], "Se": [[13.494, 7.419, 2.284], [3.646, 7.772, 1.247], [11.056, 4.277, 10.86], [6.731, 1.251, 0.676], [7.275, 13.323, 9.571], [7.034, 7.879, 0.824], [9.32, 1.466, 4.875], [4.921, 7.78, 11.349], [2.366, 3.286, 3.352], [0.641, 9.428, 9.668], [11.271, 13.451, 13.144], [8.182, 11.271, 13.154], [8.889, 8.178, 11.593], [12.268, 0.18, 5.775], [3.187, 1.45, 13.078], [6.386, 9.464, 3.859], [7.943, 12.461, 2.54], [10.461, 9.231, 1.383], [0.664, 2.38, 6.662], [8.923, 6.16, 4.883], [0.737, 13.254, 2.554], [10.351, 3.976, 7.206], [5.945, 9.747, 8.319], [3.375, 4.251, 7.059], [5.445, 5.694, 4.032], [4.795, 11.568, 11.634], [8.096, 6.662, 8.549], [8.163, 4.487, 2.025], [10.919, 5.446, 0.778], [1.174, 10.854, 5.527], [10.264, 1.055, 9.138], [4.756, 4.856, 0.402], [10.251, 10.867, 9.919], [11.241, 7.777, 7.632], [0.684, 10.401, 0.141], [6.53, 12.324, 6.124], [13.285, 5.394, 5.647]], "Si": [[1.156, 7.418, 8.588], [3.477, 1.222, 2.95], [5.853, 0.842, 6.092], [12.984, 6.273, 7.743], [11.794, 7.521, 0.684], [3.834, 10.191, 7.473], [1.865, 12.284, 0.808], [5.773, 1.956, 2.663], [3.497, 0.707, 9.264], [4.507, 6.089, 7.886], [4.15, 5.927, 10.2], [7.163, 2.136, 4.596], [8.342, 10.454, 11.015], [12.515, 0.672, 9.516], [12.015, 4.306, 8.716], [5.946, 4.226, 2.249], [6.438, 4.279, 12.748], [12.842, 4.163, 0.42], [9.713, 6.16, 7.032], [5.184, 3.911, 10.818], [4.163, 11.751, 5.615], [4.415, 10.651, 3.557], [1.233, 7.021, 12.524], [6.348, 11.26, 9.984], [2.994, 12.543, 10.548], [8.675, 9.122, 13.726], [2.184, 10.999, 8.963], [6.619, 5.117, 7.702], [13.61, 2.623, 8.749], [7.741, 11.223, 4.398]], "Te": [[1.385, 5.057, 0.416], [12.635, 7.873, 12.141], [9.83, 10.303, 5.473], [12.748, 2.442, 2.187], [4.388, 12.063, 1.412]]}}, "run_times": ["melt and quench on a learned NEP in LAMMPS, and an anneal on PET-MAD-S 1.6, 6 runs (100 atoms): 1,369 to 1,398 s each on 4 vCPUs (AMD EPYC).", "r²SCAN+rVV10 relaxation in VASP, 6 runs (100 atoms): 238 to 586 s each on 16 vCPUs (AMD EPYC, Intel Xeon).", "r²SCAN response to a field in VASP, 4 runs (100 atoms): 908 to 4,188 s each on 16 vCPUs (AMD EPYC, Intel Xeon).", "r²SCAN+rVV10 force constants in VASP, 4 runs (100 atoms): 359 to 455 s each on 16 vCPUs (AMD EPYC, Intel Xeon).", "r²SCAN+rVV10 elastic constants in VASP, 6 runs (100 atoms): 606 to 1,511 s each on 16 vCPUs (AMD EPYC, Intel Xeon).", "HSE06 levels in VASP, 4 runs (100 atoms): 94 to 314 s each on 16 vCPUs (AMD EPYC, Intel Xeon).", "r²SCAN optical spectrum in VASP, 4 runs (100 atoms): 485 to 701 s each on 16 vCPUs (AMD EPYC)."]}